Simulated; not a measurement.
{"material": "amorphous W₄₉Ni₃₀N₂₁", "nominal_atomic_percent": {"N": 21.0, "Ni": 30.0, "W": 49.0}, "how_its_cells_were_made": "The learned potential PET-MAD-S 1.6 cooled 6 melts of about 100 atoms (starting temperature 3300 to 4100 K) at 74 to 90 K/ps, with its pressure corrected to DFT's, to 45% of their starting temperature, and then to 300 K in a few ps. VASP, in r²SCAN at one k-point, without spin, then relaxed each glass's atoms and volume at 0 K. Springs keep nitrogen atoms from pairing while a cell is hot, so a real melt might lose that nitrogen as gas. So fast a quench leaves more disorder than a real glass has, and the composition may really crystallise or unmix.", "cell": "Number 6 of 6. One cell's values scatter about the glass's.", "atoms_in_the_cell": {"N": 22, "Ni": 31, "W": 51}, "structure": {"method": "A learned potential's quench, relaxed in r²SCAN by VASP.", "cubic_cell_side_angstrom": 10.936, "positions_angstrom": {"N": [[0.25, 8.49, 10.01], [9.95, 1.02, 2.64], [9.14, 8.29, 7.51], [10.75, 4.72, 9.94], [6.75, 8.68, 6.83], [5.21, 6.54, 6.49], [10.25, 2.03, 5.01], [1.08, 8.4, 6.95], [5.31, 3.83, 7.89], [2.26, 6.32, 7.98], [7.59, 2.78, 7.04], [10.23, 4.94, 2.88], [9.46, 7.61, 4.8], [1.05, 6.48, 4.68], [7.66, 2.64, 3.91], [6.76, 8.55, 4.17], [4.13, 10.3, 3.03], [3.27, 2.56, 3.27], [8.6, 5.36, 6.65], [10.42, 10.12, 0.98], [9.15, 10.74, 6.3], [8.5, 7.23, 10.3]], "Ni": [[4.06, 4.25, 3.02], [2.67, 4.66, 0.83], [5.35, 9.82, 6.84], [6.23, 4.08, 4.33], [8.64, 6.43, 2.14], [6.66, 10.48, 3.89], [4.52, 0.84, 6.46], [1.87, 5.4, 3.23], [2.11, 2.41, 10.06], [5.48, 1.67, 10.77], [8.47, 5.96, 4.75], [6.11, 5.98, 2.79], [1.83, 1.29, 3.22], [6.29, 5.05, 9.39], [2.41, 1.43, 6.03], [2.39, 3.42, 4.72], [2.54, 3.18, 7.71], [6.33, 6.93, 5.0], [3.99, 8.08, 6.05], [7.34, 3.38, 0.1], [1.03, 2.98, 1.19], [8.1, 3.54, 8.82], [3.3, 7.84, 8.77], [3.54, 1.07, 8.61], [9.51, 8.47, 3.14], [10.71, 5.02, 4.71], [0.93, 7.66, 2.37], [3.53, 0.25, 10.93], [2.57, 7.54, 4.14], [4.2, 6.03, 10.35], [4.48, 3.33, 6.11]], "W": [[8.82, 0.62, 4.34], [6.61, 4.94, 6.78], [2.63, 9.58, 1.79], [8.27, 8.97, 5.51], [5.26, 10.39, 9.29], [10.59, 9.77, 7.47], [7.4, 9.03, 10.47], [0.26, 10.23, 2.92], [1.02, 1.03, 8.32], [0.37, 0.32, 5.53], [6.05, 1.88, 8.13], [3.76, 6.68, 1.96], [6.59, 6.59, 0.31], [1.78, 5.43, 6.17], [1.76, 4.92, 9.49], [8.8, 3.56, 5.53], [4.57, 8.46, 0.07], [0.37, 3.06, 6.45], [7.81, 9.91, 8.08], [4.03, 5.45, 7.81], [5.36, 4.26, 1.02], [10.18, 4.9, 7.89], [5.78, 7.57, 8.23], [1.09, 0.61, 0.63], [1.9, 9.77, 9.76], [1.81, 7.3, 0.05], [4.23, 3.49, 9.68], [4.79, 8.46, 3.54], [9.95, 10.6, 10.03], [9.9, 8.1, 0.65], [10.44, 2.67, 9.71], [3.53, 2.3, 1.33], [6.61, 1.73, 5.39], [10.77, 2.97, 3.32], [6.68, 1.8, 2.3], [5.51, 10.56, 1.44], [8.32, 4.12, 2.58], [9.0, 1.4, 7.75], [8.49, 10.63, 1.72], [7.71, 0.96, 10.24], [4.2, 5.66, 4.9], [7.14, 8.4, 2.2], [8.27, 6.76, 8.32], [2.51, 9.89, 7.16], [8.88, 5.21, 10.55], [2.7, 10.08, 4.6], [0.06, 5.36, 1.12], [9.37, 2.27, 1.1], [0.55, 7.21, 8.42], [4.44, 1.17, 3.93], [0.35, 8.32, 5.06]]}}, "density": {"method": "The volume that VASP's r²SCAN gave after the learned potential's quench.", "known_error": "Against 31 measured amorphous metals it was 3% high on average, and its root-mean-square error in a change was 9%.", "g_per_cm3": 14.6}, "resistivity": {"method": "Calculated by the Kubo–Greenwood formula, in r²SCAN without spin, by our plane-wave PAW DFT code, at 500 eV on a shifted 3×3×3 mesh. The formula's delta function is broadened to a half-width of 0.1 eV at 1/e of its height. The conductivity is averaged over the axes. The structure is VASP's relaxed one, with no thermal motion, so the temperature enters only by the Fermi function. Spin–orbit coupling, localisation beyond the cell, and a real sample's impurities, voids and surfaces are left out.", "known_error": "It narrowly missed our bar on 93 measured amorphous metals with under 40% of Mn, Fe and Co. It was about 10% low on average, and the root-mean-square error of the logarithm was 26% (32% among films), against 53% for one constant. By a split made afterwards, the 71 that are based on transition metals give 21% against 28%, with 83% of clearly different pairs in the right order, where our bar is 85%. All ten that measure over 300 µΩ cm came out at 0.4 to 0.7 of that. Only one of the 93 held nitrogen, and none was a boride or phosphide of an early transition metal.", "cautions": ["Some of these results are doubtful; see the notes after them."], "at_300_k_microohm_cm": 189.0, "at_other_broadenings_microohm_cm": {"0.05 eV": 195.0, "0.2 eV": 183.0, "0.4 eV": 170.0}, "notes_on_the_results": {"cautions": ["In this cell, the program found no broadening at which the conductivity is level at 300 K.", "Among the checked alloys that were calculated at 100 to 200 µΩ cm, one constant did as well as this method (22%), so a small difference from another such alloy may not be real."]}}, "density_of_states": {"method": "Our sums over the same levels, in r²SCAN without spin, by our plane-wave PAW DFT code, each broadened by exp(−x²/s²) with s = 0.15 eV, and counting both spins.", "known_error": "It wasn't checked against measurements. A measured Sommerfeld coefficient is larger than the bare one, by the electrons' coupling to vibrations and spins.", "at_the_fermi_level_per_ev_and_atom": 0.57}, "run_times": ["r²SCAN ground state and Kubo–Greenwood sums in our DFT code (104 atoms): 250 s on 16 vCPUs (AMD EPYC)."]}